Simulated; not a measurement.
{"series": "Loss of a proton from Zn(II) with 2 × L, at a net charge of +2", "what_changes": "the ligand L", "about": "These values are gathered from the members' own records, and the series may have further members that aren't given here. A pair of members is compared in the methods that have both. The methods disagree on it if two put it in opposite orders, each by more than any stated margin, and it's otherwise too close to tell if one is within that margin. Signs are counted likewise. A percentage is null where the mean size is within the margin. Agreement between methods doesn't show that they're right.", "quantities": [{"quantity": "pKa, with 12 outer waters", "methods_and_checks": ["Single points in def2-TZVPD and SMD water, with any CCSD(T) in a local approximation (DLPNO) and near its basis limit, on B3LYP-D4's structures and vibrations of the lowest forms that a learned potential proposed, at 25 °C. Any CCSD(T) has ωB97M-V's outer waters. All methods share their arrangements, which scatter by about 6 kJ/mol a solute, so small differences between members may be chance. Against 183 pKa values of complexes and oxoacids that were measured, or follow from measured constants, ωB97M-V's values with 12 outer waters were 1.6 powers of ten off on average (26% of their mean size), with a mean error of −0.3. The other methods' average misses were: PBE0-D3(BJ) 2.2, r²SCAN-D4 2.6, CCSD(T) 2.1 (on 81). Between like-charged cases that differ only in the ion or the ligand, the 1548 changes were off by 55% of their measured mean size, and 90% of the 1221 of a power of ten or more had the right sign. Within one oxidation state, the 563 changes were off by 80% of their measured mean size, and 85% of the 362 of a power of ten or more had the right sign. The check of ωB97M-V, whose marks were 2 powers of ten, 50% and 85%, was missed. "], "members": [{"member": "1,2,4-triazole", "note": "[Zn(C₂H₃N₃)₂(H₂O)₄]²⁺ ⇌ [Zn(C₂H₂N₃)(C₂H₃N₃)(H₂O)₄]⁺ + H⁺.", "ωB97M-V": 4.5, "PBE0-D3(BJ)": 3.9, "r²SCAN-D4": 3.6}, {"member": "ammonia", "note": "[Zn(NH₃)₂(H₂O)₄]²⁺ ⇌ [Zn(NH₃)₂(OH)(H₂O)₂]⁺ + H₂O + H⁺.", "ωB97M-V": 8.9, "PBE0-D3(BJ)": 7.7, "r²SCAN-D4": 7.6, "CCSD(T)": 7.1}, {"member": "imidazole", "note": "[Zn(C₃H₄N₂)₂(H₂O)₄]²⁺ ⇌ [Zn(C₃H₄N₂)₂(OH)(H₂O)]⁺ + 2 H₂O + H⁺.", "ωB97M-V": 8.3, "PBE0-D3(BJ)": 2.3, "r²SCAN-D4": 4.8}, {"member": "pyrazole", "note": "[Zn(C₃H₄N₂)₂(H₂O)₄]²⁺ ⇌ [Zn(C₃H₄N₂)₂(OH)(H₂O)₂]⁺ + H₂O + H⁺.", "ωB97M-V": 6.9, "PBE0-D3(BJ)": 4.5, "r²SCAN-D4": 4.4}], "agreement": {"margin": 0.5, "all methods": {"on_each_member's_sign": {"agree": 4, "disagree": 0}, "on_each_pair's_order": {"agree": 4, "disagree": 2}}, "PBE0-D3(BJ) against ωB97M-V": {"on_each_member's_sign": {"agree": 4, "disagree": 0}, "on_each_pair's_order": {"agree": 4, "disagree": 2}, "mean_difference": -2.55, "mean_absolute_difference_as_percent_of_the_mean_size": 35.7, "mean_absolute_difference_in_changes_between_members_as_percent_of_their_mean_size": 119.2}, "r²SCAN-D4 against ωB97M-V": {"on_each_member's_sign": {"agree": 4, "disagree": 0}, "on_each_pair's_order": {"agree": 5, "disagree": 0, "too_close_to_tell": 1}, "mean_difference": -2.05, "mean_absolute_difference_as_percent_of_the_mean_size": 28.7, "mean_absolute_difference_in_changes_between_members_as_percent_of_their_mean_size": 61.6}}}, {"quantity": "pKa, with no outer waters", "methods_and_checks": ["Single points in def2-TZVPD and SMD water, with any CCSD(T) in a local approximation (DLPNO) and near its basis limit, on B3LYP-D4's structures and vibrations of the lowest forms that a learned potential proposed, at 25 °C. Each species' form was chosen by ωB97M-V, allowing for outer waters, and so needn't be its lowest without them, or in another method. Against 184 pKa values of complexes and oxoacids that were measured, or follow from measured constants, ωB97M-V's values with no outer waters were 3.7 powers of ten off on average (61% of their mean size), with a mean error of −1.6. The other methods' average misses were: PBE0-D3(BJ) 3.7, r²SCAN-D4 3.6, LC-ωPBE-D3(BJ) 3.8, CCSD(T) 4.3 (on 98). Between like-charged cases that differ only in the ion or the ligand, the 1583 changes were off by 91% of their measured mean size, and 87% of the 1256 of a power of ten or more had the right sign. Within one oxidation state, the 564 changes were off by 118% of their measured mean size, and 85% of the 363 of a power of ten or more had the right sign. The check of ωB97M-V, whose marks were 2 powers of ten, 50% and 85%, was missed. "], "members": [{"member": "1,2,4-triazole", "note": "[Zn(C₂H₃N₃)₂(H₂O)₄]²⁺ ⇌ [Zn(C₂H₂N₃)(C₂H₃N₃)(H₂O)₄]⁺ + H⁺.", "ωB97M-V": 4.3, "PBE0-D3(BJ)": 6.8, "r²SCAN-D4": 5.6, "LC-ωPBE-D3(BJ)": 7.8}, {"member": "ammonia", "note": "[Zn(NH₃)₂(H₂O)₄]²⁺ ⇌ [Zn(NH₃)₂(OH)(H₂O)₂]⁺ + H₂O + H⁺.", "ωB97M-V": 5.5, "PBE0-D3(BJ)": 7.6, "r²SCAN-D4": 7.2, "LC-ωPBE-D3(BJ)": 7.0, "CCSD(T)": 5.4}, {"member": "imidazole", "note": "[Zn(C₃H₄N₂)₂(H₂O)₄]²⁺ ⇌ [Zn(C₃H₄N₂)₂(OH)(H₂O)]⁺ + 2 H₂O + H⁺.", "ωB97M-V": 4.0, "PBE0-D3(BJ)": 5.2, "r²SCAN-D4": 5.7, "LC-ωPBE-D3(BJ)": 4.1}, {"member": "pyrazole", "note": "[Zn(C₃H₄N₂)₂(H₂O)₄]²⁺ ⇌ [Zn(C₃H₄N₂)₂(OH)(H₂O)₂]⁺ + H₂O + H⁺.", "ωB97M-V": 6.7, "PBE0-D3(BJ)": 8.5, "r²SCAN-D4": 8.1, "LC-ωPBE-D3(BJ)": 8.0}], "agreement": {"margin": 0.5, "all methods": {"on_each_member's_sign": {"agree": 4, "disagree": 0}, "on_each_pair's_order": {"agree": 3, "disagree": 1, "too_close_to_tell": 2}}, "PBE0-D3(BJ) against ωB97M-V": {"on_each_member's_sign": {"agree": 4, "disagree": 0}, "on_each_pair's_order": {"agree": 5, "disagree": 0, "too_close_to_tell": 1}, "mean_difference": 1.9, "mean_absolute_difference_as_percent_of_the_mean_size": 37.1, "mean_absolute_difference_in_changes_between_members_as_percent_of_their_mean_size": 45.2}, "r²SCAN-D4 against ωB97M-V": {"on_each_member's_sign": {"agree": 4, "disagree": 0}, "on_each_pair's_order": {"agree": 5, "disagree": 0, "too_close_to_tell": 1}, "mean_difference": 1.52, "mean_absolute_difference_as_percent_of_the_mean_size": 29.8, "mean_absolute_difference_in_changes_between_members_as_percent_of_their_mean_size": 16.1}, "LC-ωPBE-D3(BJ) against ωB97M-V": {"on_each_member's_sign": {"agree": 4, "disagree": 0}, "on_each_pair's_order": {"agree": 3, "disagree": 1, "too_close_to_tell": 2}, "mean_difference": 1.6, "mean_absolute_difference_as_percent_of_the_mean_size": 31.2, "mean_absolute_difference_in_changes_between_members_as_percent_of_their_mean_size": 111.8}}}]}